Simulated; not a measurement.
{"formula": "Sc2Pd7Au3", "space_group": "Fmmm", "property": "orbital make-up of the electronic states", "method": {"name": "r²SCAN, with Löwdin's projections of the states", "program": "our DFT code", "known_error": "In our tests on 61 crystals, our DFT code and VASP agreed within 0.05 eV on a centre and 1 point on a share nine times in ten, but another choice of orbitals often changes a share by 10 to 60% of itself, and typically moves a centre by 0.1 eV, or by 0.3 for an early metal's d and 0.7 for a metal's p."}, "notes": ["Our DFT code projects the states on free atoms' orbitals, made orthogonal by Löwdin's method, and our own script averages over energy, so counts and shares are approximate.", "A shell's centre is the mean energy of the middle 80% of its filled states, over all its element's atoms, and its marks are the means around their 10% and 90% points. Its count includes its share of the bonds, so a formally empty shell has one too.", "Energies are from the Fermi level, and states are counted down to −12 eV, or −17 for Sc 3d. A shell may have gaps between its marks, so its centre is a mean and needn't be a level. Weight in a distant band can pull a mark far out, and the centre too.", "Densities of states are of both spins, and are converged to about 5%, except beside narrow peaks and in dips. Those at the Fermi level are averaged over about 0.1 eV, so beside a steep edge they take in its tail.", "The rest of the states lies in shells that aren't named, such as most elements' outer s, or in no orbital, as between the atoms. Most metals' empty p shells aren't projected on, so their neighbours' counts and shares take in part of that weight.", "The d shell of Sc is wide enough to take in part of the neighbours' states, so its weight in the filled states and at the Fermi level can be too high.", "These states are calculated without spin–orbit coupling, which would split Au 5d."], "structure": {"cell": {"a": 5.764, "b": 7.777, "c": 17.283}, "sites": [["Sc", "8i", 0, 0, 0.1638], ["Pd", "4a", 0, 0, 0], ["Pd", "8f", 0.25, 0.25, 0.25], ["Pd", "16j", 0.25, 0.25, 0.0838], ["Au", "4b", 0, 0, 0.5], ["Au", "8i", 0, 0, 0.3336]], "relaxed_in": "r²SCAN", "starting_structure": "a calculated one from the Alexandria database"}, "values": {"filled_shells": {"Sc 3d": {"electrons_per_atom": 1.7, "centre_eV": -2.82, "lower_mark_eV": -5.4, "upper_mark_eV": -0.5}, "Pd 4d": {"electrons_per_atom": 9.4, "centre_eV": -2.55, "lower_mark_eV": -4.7, "upper_mark_eV": -0.9}, "Au 5d": {"electrons_per_atom": 9.7, "centre_eV": -4.52, "lower_mark_eV": -5.7, "upper_mark_eV": -1.9}}, "states_at_the_fermi_level_per_eV_per_atom": 0.31, "mean_states_per_eV_per_atom_in_ranges_from_the_fermi_level": {"−1.5 to 0 eV": 1.07, "−0.3 to 0 eV": 0.44, "0 to 0.3 eV": 0.35, "0 to 1.5 eV": 0.36}, "shares_at_the_fermi_level_percent": {"Pd 4d": 35, "Sc 3d": 17, "Au 5d": 9, "the rest": 39}, "states_at_the_fermi_level_per_eV_per_atom_of_its_element": {"Sc 3d": 0.32, "Pd 4d": 0.18, "Au 5d": 0.11}}, "ground_state": {"method": "r²SCAN", "program": "our DFT code", "energy_above_hull_meV_per_atom": 49, "magnetic_order": "none"}, "repeats": [{"of": "the analysis of the shells", "report": ["Our own script projected VASP's r²SCAN states of our DFT code's structure on free atoms' orbitals, made orthogonal by Löwdin's method, so counts and shares are approximate.", "Filled states per atom, of the shells that this analysis covers, with their centre, and in brackets their mean energies around the 10% and the 90% mark: Sc 3d, 1.7 electrons at −2.83 eV (−5.44 to −0.55); Pd 4d, 9.4 electrons at −2.54 eV (−4.71 to −0.89); Au 5d, 9.7 electrons at −4.55 eV (−5.72 to −1.94).", "Energies are from the Fermi level, and states are counted down to −12 eV, or −17 for Sc 3d. A shell may have gaps between its marks, and a little weight in a distant band can pull either one far out. The d shell of Sc is wide enough to take in part of its neighbours' states, so its count can be too high."]}, {"of": "the analysis of the Fermi level", "report": ["Our own script projected VASP's r²SCAN states of our DFT code's structure on free atoms' orbitals, made orthogonal by Löwdin's method, so counts and shares are approximate.", "States at the Fermi level, per eV and per atom of each element: Sc 3d 0.305, Pd 4d 0.178 and Au 5d 0.098. So the states there are 17% Sc 3d, 35% Pd 4d, 8% Au 5d and 39% in other orbitals. The d shell of Sc is wide enough to take in part of its neighbours' states, so its share can be too high.", "All the states, of both spins, per eV and atom: 0.295 at the Fermi level. Below it they average 0.448 over 0.3 eV and 1.071 over 1.5 eV, and above it 0.348 and 0.359.", "Within 1.5 eV of the Fermi level, and averaged over about 0.1 eV, that density is highest (1.59) at −1.00 eV. It is lowest (0.29) at +0.75 eV."]}], "notes_on_the_results": {"notes": ["Within 1.5 eV of the Fermi level the density of states, per eV and atom and averaged over about 0.1 eV, is highest (1.57) at −1.00 eV. Within 1.5 eV of the Fermi level it is lowest (0.29) at +0.75 eV."]}, "run_times": {"this_property": ["Our DFT code, r²SCAN single point with density of states (12 atoms, 8×8×8 k-mesh, 15×15×15 k-mesh for the density of states): 62 s on 16 vCPUs (Intel Xeon)."]}}